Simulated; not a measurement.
{"formula": "Ba2CuO2Cl", "space_group": "R-3m", "property": "electric field gradients and quadrupole couplings", "method": {"name": "r²SCAN", "program": "dft", "known_error": "In our tests on 74 crystals, 83 quadrupole couplings of various elements lay typically 10% from the measured ones, and within 25% four times in five, though small ones can be far off."}, "notes": ["The gradients are for atoms at rest. Vzz is the tensor's principal value of largest size. A coupling is the size of eQVzz/h, for the isotope's tabulated quadrupole moment Q (Stone, IAEA, INDC(NDS)-0833, 2021).", "The remaining notes are on the crystal's structure and ground state.", "r²SCAN puts Cu's and Ag's filled d levels too high, so such a compound's gap is typically 0.8 to 1.5 eV too narrow, and can close."], "structure": {"cell": {"a": 4.282, "c": 28.382}, "sites": [["Ba", "6c", 0, 0, 0.2456], ["Cu", "3a", 0, 0, 0], ["O", "6c", 0, 0, 0.063], ["Cl", "3b", 0, 0, 0.5]], "relaxed_in": "r²SCAN", "starting_structure": "a measured one from the Crystallography Open Database"}, "values": {"sites": {"Ba": {"Vzz_1e21_V_per_m2": 15.2, "asymmetry": 0.0, "isotope": "137Ba", "quadrupole_coupling_size_MHz": 86.7, "highest_NQR_line_MHz": 43.4}, "Cu": {"Vzz_1e21_V_per_m2": -10.4, "asymmetry": 0.0, "Vzz_axis": "along c (towards a neighbouring O)", "isotope": "63Cu", "quadrupole_coupling_size_MHz": 55.4, "highest_NQR_line_MHz": 27.7}, "O": {"Vzz_1e21_V_per_m2": 5.87, "asymmetry": 0.0, "isotope": "17O", "quadrupole_coupling_size_MHz": 3.63, "highest_NQR_line_MHz": 1.09}, "Cl": {"Vzz_1e21_V_per_m2": 0.22, "asymmetry": 0.0, "isotope": "35Cl", "quadrupole_coupling_size_MHz": 0.437, "highest_NQR_line_MHz": 0.218}}}, "ground_state": {"method": "r²SCAN", "program": "dft", "energy_above_hull_meV_per_atom": 0, "magnetic_order": "none"}, "notes_on_the_results": {"notes": ["By Löwdin's projections, Cu's d orbitals hold 9.58 electrons, and dxy + dx²−y² − (dxz + dyz)/2 − dz² is +0.35, with z along the axis of Vzz. These counts move charge from anions to cations, so they compare only between sites with like neighbours, and to about 0.03 electron. A positive imbalance makes Vzz more positive, but uneven p orbitals, which aren't counted, often outweigh it."]}, "run_times": {"this_property": ["r²SCAN single point with electric field gradients (6 atoms, 338 k-points): 5 s on 4 vCPUs (AMD EPYC).", "r²SCAN single point (6 atoms, 338 k-points): 6 s on 4 vCPUs (AMD EPYC).", "Together these used 44 vCPU-seconds."]}}